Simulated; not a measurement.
{"formula": "LiRa4Sb3O12", "space_group": "Im-3m", "property": "refractive index and optical absorption", "method": {"name": "r²SCAN by independent particles, moved to HSE06's gap, without excitons, local fields, phonons or spin–orbit coupling", "program": "dft", "known_error": "In our tests on 54 crystals with direct gaps over 1.2 eV, it missed the refractive index measured below the gap by 3% on average, while Abbe numbers were about a quarter too high, and absorption near the edge was often only half the measured."}, "notes": ["If p, d or f levels of Sb form a band edge, spin–orbit coupling mixes them, which can brighten a weak or forbidden transition, though not one that parity forbids.", "The onsets share the error of HSE06's gap. In our tests on 31 oxides and halides of Zn, Cd, Ga, In, Ge, Sn or Sb, HSE06's gap was nearly always narrower than the measured one, by 0.55 eV on average.", "The remaining notes are on the crystal's structure and ground state.", "Nearly all the compounds of Ra from which the hull is built are copies of like elements' compounds, so a missing competing phase is likelier than usual.", "The gap in r²SCAN is typically 20 to 30% too narrow, by our tests."], "structure": {"cell": {"a": 8.372}, "sites": [["Li", "2a", 0, 0, 0], ["Ra", "8c", 0.25, 0.25, 0.25], ["Sb", "6b", 0, 0.5, 0.5], ["O", "12d", 0.25, 0, 0.5], ["O", "12e", 0.2724, 0, 0]], "relaxed_in": "r²SCAN", "starting_structure": "a guess, made by putting other elements into another crystal's structure, with its cell estimated from like compounds, by learned potentials and a fit to DFT's volumes"}, "values": {"refractive_index_at_long_wavelengths": 1.99, "electronic_permittivity": 3.97, "refractive_index_at_589_nm": 2.04, "abbe_number": 28, "onset_of_direct_absorption_at_1_per_μm_eV": 3.51, "onset_above_band_gap_eV": 0.26, "onset_of_direct_absorption_at_10_per_μm_eV": 4.59, "direct_absorption_at_589_nm_per_μm": 0, "efficiency_of_an_ideal_solar_cell_0.5_μm_thick_by_direct_absorption_percent": 1.2}, "ground_state": {"method": "r²SCAN", "program": "dft", "energy_above_hull_meV_per_atom": 0, "magnetic_order": "none"}, "notes_on_the_results": {"notes": ["Every transition is moved up by 1.02 eV, which makes the least direct gap 3.28 eV, as in HSE06. The band gap in HSE06 is 3.25 eV, and without phonons nothing is absorbed between the two. The calculated cell is nearly 4 copies of a smaller one, whose bands it folds together, so the least direct gap here may be an indirect gap of that smaller cell.", "The transition across r²SCAN's least direct gap, at Γ in this cell's folded zone, is forbidden or nearly so: its Kane energy 2|p|²/m is under 0.01 eV. The first transition at that point whose mean Kane energy is 1 eV or more lies 0.23 eV higher.", "Up to 10 eV, the mean ε₂, smoothed by 0.1 eV, has a peak of 5.9 at 9.3 eV."]}, "run_times": {"this_property": ["HSE06 single point (20 atoms, 32 k-points): 42 s on 16 vCPUs (Intel Xeon).", "r²SCAN single point with independent-particle optics, 2 runs (20 atoms, 4×4×4 k-mesh): 24 s (1 k-point for the optics, 50 empty bands) and 4.6 min (82 empty bands, k·p interpolation between the k-points) on 4 vCPUs (Intel Xeon).", "Together these used 31 vCPU-minutes."]}}